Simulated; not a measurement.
{"material": "amorphous Zr₁O₁.₂₂N₀.₅₂ on SiGe", "family": "amorphous insulators on silicon, germanium and other cubic channels", "design": {"channel": "SiGe", "host": "Zr", "guest": null, "share": 0.3, "nitrogen": 0.3}, "what": "one periodic stack of amorphous Zr₁O₁.₂₂N₀.₅₂ and SiGe(001), with two interfaces", "formula": "Zr45Ge44N28O64Si44", "method": "A stack is periodic, with two abrupt interfaces on SiGe(001), and has no native oxide, interlayer, hydrogen or fixed charge. The insulator has just enough extra anions to take the electrons of the faces' cut bonds. The channel is an unstrained, ordered cell of eight atoms, and not a random alloy. The insulator was melted and quenched between the faces by the learned potential PET-MAD, with every mass set to 25 u, under restraints that keep the channel whole, its back bonds free of anions, the anions apart and the film unpolarised. Then r²SCAN relaxed it for up to about eight steps at one k-point, with the channel's inner planes held, and lined up the two sides by the potentials at their atoms. The insulator's edges are medians over 6 cells of the glass alone, which PET-MAD quenched and r²SCAN relaxed. They are from PBE0 with 1/ε∞ of exact exchange, in one snapshot of PET-MAD's zero-point and 300 K vibrations. The channel's edges are HSE06's at r²SCAN's lattice, with the valence edge raised as spin–orbit coupling raises r²SCAN's. The code is our DFT code, but for the channel's lattice and spin–orbit shift and the glass's ε∞, which are VASP's.", "check_against_measurements": {"summary": "This method failed its check, against internal photoemission from one group on 12 channels and photoemission from seven groups on silicon. Between channels, a change in the insulator's conduction edge over the channel's valence edge was 0.68 eV off (root mean square), where 0.5 was allowed and predicting no change gives 0.70. A change of insulator was 0.69 eV off for electrons, against 0.64, and 0.87 for holes, against 0.92. Without silica, both were about twice as far off as predicting no change. Against internal photoemission, the conduction edges of insulators other than silica lay 0.5 eV too low on silicon, on average, and 0.5 eV too high on germanium. Barriers for holes were 0.7 eV too high on average, and Al₂O₃'s and HfO₂'s on silicon 0.9 to 2.3 eV too high. Nine of the alloy channels weren't compared, SiGe among them. The channel's gap, which the barrier for electrons subtracts, is unchecked, as are the density, the permittivity and the bonds.", "properties": {}}, "caveats": ["The potential feels no long-range field, and it sets where the ions near the interface end up, and so the interface's dipole. Melting eight pairs again in r²SCAN moved their mean barriers by up to 0.7 eV, and the standard errors leave that out.", "A stack has a gap if r²SCAN gives it over 0.3 eV at its one k-point. The others are averaged in, and the mean is unsound if they are the majority.", "By our own rule, a cell is partly crystallised if its cations' strongest Bragg peak is over half a perfect crystal's. Glassy ones have 0.15 to 0.4 of it, and some lie between.", "The hybrid's gaps of these glasses can miss those of real films by about 2 eV either way. Silica's is 9.9 eV against a measured 8.9 (Afanas'ev and Stesmans, 2000)."], "this_stack": {"electron_barrier_ev": 1.169, "hole_barrier_ev": 1.893, "r2scan_gap_at_one_k_point_ev": 0.926}, "mean_of_all_stacks": {"electron_barrier_ev": 1.036, "hole_barrier_ev": 2.025, "percent_with_a_gap": 100.0}, "partly_crystallised": false, "strongest_bragg_peak_of_the_cations": 0.271, "mean_atom_of_the_channel_faces": {"bonds_to_insulator_anions": 2.0, "bonds_to_insulator_cations": 0.0, "bonds_along_the_face": 0.0, "share_with_under_four_bonds": 0.0}, "largest_force_left_ev_angstrom": 0.274, "quench_ps": 14.1, "structure_from_learned_potential": {"lattice_angstrom": [[11.106, 0.0, 0.0], [0.0, 11.106, 0.0], [0.0, 0.0, 31.031]], "sites_fractional": [["Si", 0.9888, 0.977, 0.4534], ["Ge", 0.2709, 0.2642, 0.4399], ["Si", 0.979, 0.4567, 0.4585], ["Ge", 0.258, 0.7866, 0.4477], ["Si", 0.5358, 0.0675, 0.4581], ["Ge", 0.7548, 0.2536, 0.4456], ["Si", 0.4778, 0.4654, 0.4493], ["Ge", 0.7776, 0.7839, 0.4419], ["Si", 0.1111, 0.3727, 0.4047], ["Ge", 0.3961, 0.1278, 0.4003], ["Si", 0.1147, 0.8786, 0.4014], ["Ge", 0.3818, 0.6291, 0.409], ["Si", 0.6199, 0.3746, 0.4012], ["Ge", 0.8891, 0.1223, 0.4058], ["Si", 0.6125, 0.8967, 0.41], ["Ge", 0.8894, 0.6165, 0.4065], ["Si", 0.0029, 0.2469, 0.3581], ["Ge", 0.2496, 0.0033, 0.3592], ["Si", 0.0021, 0.7463, 0.3583], ["Ge", 0.245, 0.5053, 0.3618], ["Si", 0.5079, 0.253, 0.3549], ["Ge", 0.7474, 0.0041, 0.3609], ["Si", 0.5055, 0.7543, 0.362], ["Ge", 0.7486, 0.5042, 0.3593], ["Si", 0.1223, 0.125, 0.3132], ["Ge", 0.3778, 0.375, 0.3132], ["Si", 0.1223, 0.625, 0.3132], ["Ge", 0.3778, 0.875, 0.3132], ["Si", 0.6223, 0.125, 0.3132], ["Ge", 0.8778, 0.375, 0.3132], ["Si", 0.6223, 0.625, 0.3132], ["Ge", 0.8778, 0.875, 0.3132], ["Si", 0.0027, 0.0, 0.2684], ["Ge", 0.2472, 0.25, 0.2684], ["Si", 0.0027, 0.5, 0.2684], ["Ge", 0.2472, 0.75, 0.2684], ["Si", 0.5027, 0.0, 0.2684], ["Ge", 0.7472, 0.25, 0.2684], ["Si", 0.5027, 0.5, 0.2684], ["Ge", 0.7472, 0.75, 0.2684], ["Si", 0.1223, 0.375, 0.2237], ["Ge", 0.3778, 0.125, 0.2237], ["Si", 0.1223, 0.875, 0.2237], ["Ge", 0.3778, 0.625, 0.2237], ["Si", 0.6223, 0.375, 0.2237], ["Ge", 0.8778, 0.125, 0.2237], ["Si", 0.6223, 0.875, 0.2237], ["Ge", 0.8778, 0.625, 0.2237], ["Si", 0.0027, 0.25, 0.1789], ["Ge", 0.2472, 0.0, 0.1789], ["Si", 0.0027, 0.75, 0.1789], ["Ge", 0.2472, 0.5, 0.1789], ["Si", 0.5027, 0.25, 0.1789], ["Ge", 0.7472, 0.0, 0.1789], ["Si", 0.5027, 0.75, 0.1789], ["Ge", 0.7472, 0.5, 0.1789], ["Si", 0.1223, 0.125, 0.1342], ["Ge", 0.3778, 0.375, 0.1342], ["Si", 0.1223, 0.625, 0.1342], ["Ge", 0.3778, 0.875, 0.1342], ["Si", 0.6223, 0.125, 0.1342], ["Ge", 0.8778, 0.375, 0.1342], ["Si", 0.6223, 0.625, 0.1342], ["Ge", 0.8778, 0.875, 0.1342], ["Si", 0.0051, 0.9966, 0.0875], ["Ge", 0.251, 0.2477, 0.087], ["Si", 0.0083, 0.498, 0.0913], ["Ge", 0.2429, 0.7543, 0.0881], ["Si", 0.5024, 0.0028, 0.0874], ["Ge", 0.7529, 0.2422, 0.0926], ["Si", 0.5021, 0.5016, 0.0898], ["Ge", 0.7448, 0.7523, 0.0877], ["Si", 0.1281, 0.3804, 0.0447], ["Ge", 0.3845, 0.1295, 0.039], ["Si", 0.1122, 0.8691, 0.0383], ["Ge", 0.386, 0.6365, 0.0457], ["Si", 0.6227, 0.3622, 0.0512], ["Ge", 0.8832, 0.1277, 0.0456], ["Si", 0.6232, 0.8812, 0.0412], ["Ge", 0.8869, 0.6257, 0.0489], ["Si", 0.9829, 0.276, 0.0038], ["Ge", 0.2598, 0.9863, 0.996], ["Si", 0.0094, 0.7122, 0.9941], ["Ge", 0.2378, 0.5318, 0.0021], ["Si", 0.5422, 0.2345, 0.9978], ["Ge", 0.7462, 0.0193, 0.9974], ["Si", 0.4793, 0.7817, 0.9973], ["Ge", 0.7725, 0.4705, 0.0132], ["Zr", 0.0999, 0.1996, 0.9038], ["Zr", 0.8957, 0.3031, 0.6473], ["O", 0.3655, 0.7935, 0.8837], ["O", 0.701, 0.5311, 0.9652], ["O", 0.292, 0.4015, 0.562], ["O", 0.9727, 0.0474, 0.884], ["Zr", 0.589, 0.4741, 0.6817], ["Zr", 0.6111, 0.1196, 0.6678], ["O", 0.9599, 0.9749, 0.6968], ["Zr", 0.0884, 0.7458, 0.809], ["Zr", 0.9681, 0.4633, 0.8397], ["N", 0.9458, 0.4732, 0.7045], ["Zr", 0.5515, 0.1094, 0.8571], ["Zr", 0.736, 0.5328, 0.498], ["N", 0.8151, 0.0147, 0.5558], ["O", 0.986, 0.6769, 0.6578], ["N", 0.2471, 0.4072, 0.6452], ["O", 0.8823, 0.8837, 0.4722], ["O", 0.5888, 0.2949, 0.6495], ["Zr", 0.0193, 0.355, 0.7466], ["N", 0.4609, 0.8096, 0.6422], ["O", 0.7442, 0.716, 0.4953], ["Zr", 0.3134, 0.8039, 0.6844], ["Zr", 0.2085, 0.6013, 0.5223], ["Zr", 0.6396, 0.0869, 0.5454], ["O", 0.257, 0.1679, 0.6513], ["O", 0.635, 0.132, 0.98], ["N", 0.5213, 0.5183, 0.6258], ["Zr", 0.1605, 0.5439, 0.9112], ["N", 0.6625, 0.1446, 0.4771], ["Zr", 0.5458, 0.7731, 0.8853], ["Zr", 0.2721, 0.3012, 0.6983], ["N", 0.3192, 0.5168, 0.9496], ["Zr", 0.7865, 0.8357, 0.5473], ["O", 0.5218, 0.2952, 0.8422], ["N", 0.194, 0.7663, 0.5019], ["O", 0.251, 0.0001, 0.735], ["O", 0.9276, 0.836, 0.8291], ["O", 0.3026, 0.2248, 0.7651], ["Zr", 0.2388, 0.5044, 0.793], ["O", 0.532, 0.7153, 0.9539], ["Zr", 0.8969, 0.6533, 0.723], ["N", 0.5874, 0.6868, 0.8217], ["O", 0.6844, 0.7421, 0.5944], ["N", 0.2086, 0.9168, 0.6483], ["N", 0.37, 0.3729, 0.4698], ["Zr", 0.4565, 0.6797, 0.7734], ["Zr", 0.9108, 0.9391, 0.7559], ["O", 0.7849, 0.2113, 0.6929], ["O", 0.3719, 0.8718, 0.983], ["Zr", 0.179, 0.2787, 0.6005], ["O", 0.1635, 0.3676, 0.9041], ["Zr", 0.8975, 0.14, 0.8327], ["O", 0.1986, 0.8938, 0.8214], ["O", 0.1564, 0.6324, 0.5817], ["O", 0.8174, 0.9658, 0.9507], ["Zr", 0.9395, 0.3907, 0.5514], ["O", 0.1061, 0.3764, 0.8053], ["O", 0.554, 0.2695, 0.5518], ["Zr", 0.7862, 0.7065, 0.8187], ["O", 0.2519, 0.1727, 0.4878], ["O", 0.5462, 0.5516, 0.8928], ["O", 0.5495, 0.0687, 0.6055], ["O", 0.5287, 0.6153, 0.7202], ["O", 0.792, 0.0669, 0.7767], ["Zr", 0.5874, 0.4773, 0.834], ["O", 0.0928, 0.9326, 0.5719], ["O", 0.051, 0.2458, 0.5471], ["O", 0.879, 0.3704, 0.9875], ["O", 0.0454, 0.2043, 0.9649], ["Zr", 0.1013, 0.519, 0.6655], ["O", 0.2179, 0.1031, 0.8627], ["N", 0.5671, 0.1646, 0.7402], ["O", 0.9648, 0.2793, 0.8687], ["Zr", 0.0969, 0.7823, 0.6117], ["O", 0.7719, 0.5203, 0.8553], ["Zr", 0.3801, 0.263, 0.5285], ["O", 0.7603, 0.4458, 0.6464], ["O", 0.968, 0.5315, 0.903], ["O", 0.7866, 0.7876, 0.7582], ["Zr", 0.2325, 0.9138, 0.8873], ["O", 0.4394, 0.3791, 0.714], ["Zr", 0.986, 0.0762, 0.5617], ["Zr", 0.9081, 0.8792, 0.9038], ["Zr", 0.3601, 0.0287, 0.6171], ["Zr", 0.7366, 0.2279, 0.7538], ["O", 0.6452, 0.3876, 0.7744], ["Zr", 0.8131, 0.627, 0.622], ["Zr", 0.4972, 0.7841, 0.5774], ["O", 0.9125, 0.7358, 0.9543], ["O", 0.8811, 0.301, 0.7901], ["Zr", 0.1077, 0.0603, 0.6796], ["N", 0.7425, 0.6613, 0.6815], ["N", 0.2387, 0.6563, 0.6588], ["O", 0.2207, 0.026, 0.9419], ["O", 0.5627, 0.5081, 0.4902], ["N", 0.0439, 0.5045, 0.5049], ["N", 0.0148, 0.4183, 0.613], ["N", 0.1391, 0.5862, 0.8444], ["Zr", 0.8059, 0.6022, 0.9169], ["O", 0.3605, 0.9071, 0.5652], ["O", 0.06, 0.0249, 0.4962], ["Zr", 0.3442, 0.5454, 0.6128], ["O", 0.6087, 0.8999, 0.5401], ["O", 0.5095, 0.3294, 0.96], ["O", 0.1831, 0.4542, 0.7297], ["O", 0.3357, 0.9243, 0.4631], ["N", 0.025, 0.0648, 0.7891], ["O", 0.0874, 0.818, 0.899], ["Zr", 0.4971, 0.5115, 0.9511], ["Zr", 0.4687, 0.3016, 0.7734], ["N", 0.1166, 0.619, 0.9757], ["N", 0.9246, 0.5937, 0.7922], ["Zr", 0.2562, 0.9881, 0.5166], ["O", 0.4646, 0.075, 0.5061], ["O", 0.3902, 0.6465, 0.5572], ["N", 0.287, 0.1415, 0.5691], ["N", 0.0849, 0.2364, 0.7048], ["O", 0.6789, 0.9547, 0.6845], ["N", 0.8469, 0.3795, 0.4777], ["N", 0.421, 0.4906, 0.8002], ["O", 0.2644, 0.6794, 0.7737], ["O", 0.025, 0.1461, 0.6246], ["O", 0.5551, 0.9523, 0.8884], ["O", 0.0286, 0.7803, 0.7478], ["Zr", 0.1986, 0.0708, 0.7965], ["O", 0.44, 0.0592, 0.6791], ["Zr", 0.6573, 0.3726, 0.5925], ["N", 0.7595, 0.758, 0.8868], ["Zr", 0.6055, 0.7943, 0.688], ["O", 0.7204, 0.1332, 0.8507], ["O", 0.9176, 0.756, 0.5847], ["N", 0.8123, 0.2677, 0.5883], ["Zr", 0.4372, 0.0197, 0.744], ["N", 0.4666, 0.8406, 0.7355], ["N", 0.7712, 0.5081, 0.5597], ["O", 0.4426, 0.0559, 0.8096]]}, "structure_after_r2scan": {"lattice_angstrom": [[11.106, 0.0, 0.0], [0.0, 11.106, 0.0], [0.0, 0.0, 31.031]], "sites_fractional": [["Si", 0.9902, 0.9768, 0.4513], ["Ge", 0.2682, 0.2706, 0.437], ["Si", 0.9609, 0.453, 0.4591], ["Ge", 0.253, 0.7667, 0.4455], ["Si", 0.5271, 0.0654, 0.4564], ["Ge", 0.7445, 0.2509, 0.4445], ["Si", 0.4766, 0.4693, 0.4463], ["Ge", 0.7754, 0.7833, 0.4419], ["Si", 0.1043, 0.3758, 0.4054], ["Ge", 0.3885, 0.1276, 0.3994], ["Si", 0.1161, 0.8729, 0.4012], ["Ge", 0.3849, 0.6311, 0.4056], ["Si", 0.6159, 0.3715, 0.3996], ["Ge", 0.8873, 0.1256, 0.4062], ["Si", 0.6114, 0.8942, 0.4101], ["Ge", 0.8842, 0.6171, 0.4067], ["Si", 0.0017, 0.2474, 0.3577], ["Ge", 0.247, 0.9994, 0.3585], ["Si", 0.0004, 0.7455, 0.3576], ["Ge", 0.2444, 0.505, 0.3614], ["Si", 0.5041, 0.2503, 0.354], ["Ge", 0.7477, 0.0035, 0.3609], ["Si", 0.5074, 0.7548, 0.36], ["Ge", 0.7465, 0.5019, 0.3588], ["Si", 0.1223, 0.125, 0.3132], ["Ge", 0.3778, 0.375, 0.3132], ["Si", 0.1223, 0.625, 0.3132], ["Ge", 0.3778, 0.875, 0.3132], ["Si", 0.6223, 0.125, 0.3132], ["Ge", 0.8778, 0.375, 0.3132], ["Si", 0.6223, 0.625, 0.3132], ["Ge", 0.8778, 0.875, 0.3132], ["Si", 0.0027, 0.0, 0.2684], ["Ge", 0.2472, 0.25, 0.2684], ["Si", 0.0027, 0.5, 0.2684], ["Ge", 0.2472, 0.75, 0.2684], ["Si", 0.5027, 0.0, 0.2684], ["Ge", 0.7472, 0.25, 0.2684], ["Si", 0.5027, 0.5, 0.2684], ["Ge", 0.7472, 0.75, 0.2684], ["Si", 0.1223, 0.375, 0.2237], ["Ge", 0.3778, 0.125, 0.2237], ["Si", 0.1223, 0.875, 0.2237], ["Ge", 0.3778, 0.625, 0.2237], ["Si", 0.6223, 0.375, 0.2237], ["Ge", 0.8778, 0.125, 0.2237], ["Si", 0.6223, 0.875, 0.2237], ["Ge", 0.8778, 0.625, 0.2237], ["Si", 0.0027, 0.25, 0.1789], ["Ge", 0.2472, 0.0, 0.1789], ["Si", 0.0027, 0.75, 0.1789], ["Ge", 0.2472, 0.5, 0.1789], ["Si", 0.5027, 0.25, 0.1789], ["Ge", 0.7472, 0.0, 0.1789], ["Si", 0.5027, 0.75, 0.1789], ["Ge", 0.7472, 0.5, 0.1789], ["Si", 0.1223, 0.125, 0.1342], ["Ge", 0.3778, 0.375, 0.1342], ["Si", 0.1223, 0.625, 0.1342], ["Ge", 0.3778, 0.875, 0.1342], ["Si", 0.6223, 0.125, 0.1342], ["Ge", 0.8778, 0.375, 0.1342], ["Si", 0.6223, 0.625, 0.1342], ["Ge", 0.8778, 0.875, 0.1342], ["Si", 0.0035, 0.9977, 0.0875], ["Ge", 0.2493, 0.249, 0.0871], ["Si", 0.0052, 0.5002, 0.0908], ["Ge", 0.2437, 0.7527, 0.0879], ["Si", 0.5013, 0.0025, 0.0873], ["Ge", 0.7541, 0.2408, 0.0923], ["Si", 0.5028, 0.4995, 0.0899], ["Ge", 0.7453, 0.7513, 0.0879], ["Si", 0.124, 0.3806, 0.0443], ["Ge", 0.3808, 0.1286, 0.0389], ["Si", 0.1121, 0.8688, 0.0388], ["Ge", 0.3837, 0.6293, 0.0447], ["Si", 0.6222, 0.3599, 0.0509], ["Ge", 0.8817, 0.1263, 0.0434], ["Si", 0.622, 0.8782, 0.0412], ["Ge", 0.8828, 0.625, 0.0463], ["Si", 0.9816, 0.2772, 0.0022], ["Ge", 0.2621, 0.9795, 0.9968], ["Si", 0.0093, 0.7182, 0.9939], ["Ge", 0.2304, 0.5292, 0.0005], ["Si", 0.5369, 0.2328, 0.9983], ["Ge", 0.7388, 0.0186, 0.9964], ["Si", 0.4783, 0.7761, 0.9982], ["Ge", 0.769, 0.4663, 0.0116], ["Zr", 0.0855, 0.2134, 0.9002], ["Zr", 0.8878, 0.3022, 0.651], ["O", 0.343, 0.7463, 0.8873], ["O", 0.6917, 0.5246, 0.9643], ["O", 0.2629, 0.3963, 0.5547], ["O", 0.9595, 0.053, 0.8846], ["Zr", 0.5828, 0.4635, 0.6854], ["Zr", 0.6006, 0.108, 0.6665], ["O", 0.9568, 0.9669, 0.6997], ["Zr", 0.0993, 0.7666, 0.8166], ["Zr", 0.9622, 0.4655, 0.8433], ["N", 0.9321, 0.4673, 0.7022], ["Zr", 0.5324, 0.1107, 0.8615], ["Zr", 0.7314, 0.5346, 0.5005], ["N", 0.8009, 0.0111, 0.5542], ["O", 0.9645, 0.6759, 0.6603], ["N", 0.2414, 0.4236, 0.6438], ["O", 0.8807, 0.8868, 0.4676], ["O", 0.5731, 0.2835, 0.6496], ["Zr", 0.0052, 0.3587, 0.7478], ["N", 0.4311, 0.7789, 0.6435], ["O", 0.7462, 0.7189, 0.4961], ["Zr", 0.2904, 0.8191, 0.6901], ["Zr", 0.1759, 0.5633, 0.5305], ["Zr", 0.6287, 0.0855, 0.5443], ["O", 0.2464, 0.1792, 0.6518], ["O", 0.6266, 0.1298, 0.9787], ["N", 0.5163, 0.513, 0.6306], ["Zr", 0.159, 0.5644, 0.9094], ["N", 0.652, 0.1411, 0.4758], ["Zr", 0.5254, 0.7558, 0.8856], ["Zr", 0.2643, 0.3148, 0.6978], ["N", 0.3075, 0.5053, 0.9478], ["Zr", 0.7716, 0.8325, 0.5505], ["O", 0.5144, 0.2931, 0.8459], ["N", 0.196, 0.6867, 0.4901], ["O", 0.2433, 0.9977, 0.7358], ["O", 0.9164, 0.8337, 0.8317], ["O", 0.2823, 0.2326, 0.7643], ["Zr", 0.2283, 0.5074, 0.7925], ["O", 0.5276, 0.7086, 0.9542], ["Zr", 0.883, 0.645, 0.7262], ["N", 0.5777, 0.6792, 0.8229], ["O", 0.6669, 0.7497, 0.6004], ["N", 0.1944, 0.927, 0.6483], ["N", 0.3724, 0.3728, 0.4666], ["Zr", 0.4483, 0.6761, 0.7738], ["Zr", 0.9078, 0.929, 0.759], ["O", 0.7727, 0.196, 0.6905], ["O", 0.374, 0.867, 0.9816], ["Zr", 0.1689, 0.2874, 0.5996], ["O", 0.1352, 0.3878, 0.8967], ["Zr", 0.8793, 0.1342, 0.8327], ["O", 0.2281, 0.9046, 0.8224], ["O", 0.15, 0.642, 0.5896], ["O", 0.8014, 0.9692, 0.9475], ["Zr", 0.9173, 0.3765, 0.5538], ["O", 0.0941, 0.381, 0.8058], ["O", 0.5431, 0.2692, 0.5515], ["Zr", 0.7762, 0.7024, 0.8201], ["O", 0.2452, 0.1802, 0.4854], ["O", 0.5262, 0.5463, 0.8927], ["O", 0.5331, 0.0569, 0.6039], ["O", 0.5143, 0.608, 0.7206], ["O", 0.7828, 0.0574, 0.7772], ["Zr", 0.578, 0.4727, 0.8349], ["O", 0.0692, 0.9296, 0.5737], ["O", 0.0389, 0.2395, 0.5471], ["O", 0.8764, 0.3691, 0.9848], ["O", 0.0492, 0.2114, 0.9627], ["Zr", 0.0879, 0.5231, 0.6642], ["O", 0.2102, 0.1193, 0.8632], ["N", 0.5557, 0.157, 0.7361], ["O", 0.9414, 0.2817, 0.8667], ["Zr", 0.0766, 0.7868, 0.6168], ["O", 0.7594, 0.5178, 0.8611], ["Zr", 0.3723, 0.2706, 0.5261], ["O", 0.7492, 0.4346, 0.6486], ["O", 0.9626, 0.5524, 0.9028], ["O", 0.7792, 0.7841, 0.7604], ["Zr", 0.2577, 0.9086, 0.8893], ["O", 0.4305, 0.3709, 0.7164], ["Zr", 0.9701, 0.0752, 0.5643], ["Zr", 0.9001, 0.882, 0.9028], ["Zr", 0.3409, 0.0377, 0.6173], ["Zr", 0.7253, 0.2145, 0.7517], ["O", 0.6327, 0.3702, 0.7758], ["Zr", 0.7948, 0.623, 0.6242], ["Zr", 0.481, 0.7986, 0.5778], ["O", 0.9185, 0.7508, 0.953], ["O", 0.8711, 0.2834, 0.7868], ["Zr", 0.0937, 0.067, 0.681], ["N", 0.7279, 0.6467, 0.6854], ["N", 0.2093, 0.6727, 0.6689], ["O", 0.2238, 0.0124, 0.9421], ["O", 0.5607, 0.516, 0.4867], ["N", 0.0105, 0.4952, 0.5083], ["N", 0.0042, 0.4133, 0.612], ["N", 0.1267, 0.5952, 0.8414], ["Zr", 0.7978, 0.6078, 0.9191], ["O", 0.341, 0.915, 0.5661], ["O", 0.0601, 0.0194, 0.4952], ["Zr", 0.3472, 0.59, 0.6251], ["O", 0.5981, 0.8983, 0.5376], ["O", 0.4993, 0.323, 0.9596], ["O", 0.1703, 0.4604, 0.7293], ["O", 0.3084, 0.907, 0.4692], ["N", 0.0192, 0.055, 0.793], ["O", 0.0963, 0.8228, 0.8883], ["Zr", 0.485, 0.5048, 0.9516], ["Zr", 0.457, 0.2869, 0.7769], ["N", 0.1168, 0.627, 0.9744], ["N", 0.8904, 0.5718, 0.7913], ["Zr", 0.2498, 0.0096, 0.5154], ["O", 0.4523, 0.0726, 0.5036], ["O", 0.3919, 0.651, 0.5656], ["N", 0.2795, 0.1518, 0.5685], ["N", 0.0669, 0.2443, 0.7032], ["O", 0.6615, 0.9384, 0.6793], ["N", 0.8285, 0.3752, 0.4767], ["N", 0.4112, 0.4841, 0.8004], ["O", 0.261, 0.6836, 0.7755], ["O", 0.0102, 0.1428, 0.6262], ["O", 0.4829, 0.9405, 0.883], ["O", 0.0223, 0.7746, 0.7556], ["Zr", 0.1936, 0.0791, 0.7986], ["O", 0.4263, 0.0439, 0.6784], ["Zr", 0.6411, 0.3682, 0.5954], ["N", 0.7444, 0.7604, 0.8882], ["Zr", 0.5876, 0.7782, 0.6852], ["O", 0.7004, 0.1071, 0.8532], ["O", 0.9006, 0.7487, 0.5873], ["N", 0.7977, 0.2594, 0.5895], ["Zr", 0.43, 0.0147, 0.7437], ["N", 0.4605, 0.8366, 0.7357], ["N", 0.7541, 0.5061, 0.5628], ["O", 0.4372, 0.0889, 0.807]]}, "definitions": "The barrier for holes is the channel's valence edge less the insulator's, and that for electrons is the insulator's conduction edge less the channel's. By our own rule, the glass's valence edge passes over one filled level for every 20 anions, which in oxides usually puts it 0.2 to 0.7 eV under the highest, and with nitrogen can put it further. Its conduction edge passes over up to as many empty levels that are spread over fewer than ten atoms.", "run_times": ["r²SCAN and HSE06 on the channel's crystal in our DFT code (8 atoms): 40 s on 16 vCPUs (AMD EPYC).", "melt, quench and vibrations of the glass with PET-MAD, 6 runs (104 atoms): 971 to 1,063 s each on 4 vCPUs (Intel Xeon).", "r²SCAN relaxation of the glass in our DFT code, 6 runs (104 atoms): 170 to 737 s each on 16 vCPUs (AMD EPYC, Intel Xeon).", "levels of the glass in our DFT code, once with HSE06 and twice with dielectric-dependent PBE0, 6 runs (104 atoms): 196 to 288 s each on 16 vCPUs (AMD EPYC).", "melt and quench of the insulator on the channel with PET-MAD, 10 runs (225 atoms): 432 to 1,159 s each on 16 vCPUs (AMD EPYC, Intel Xeon).", "r²SCAN relaxation of the stack in our DFT code, 10 runs (225 atoms): 175 to 438 s each on 16 vCPUs (AMD EPYC, Intel Xeon)."]}